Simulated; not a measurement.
{"material": "amorphous La₅₇Ti₃₃Al₁₀ oxide", "family": "optical oxide films and glasses", "design": {"base": "La", "second": "Ti", "second_percent": 33, "third": "Al", "third_percent": 10, "fourth": null, "fourth_percent": 0}, "nominal_atomic_percent": {"Al": 3.75, "La": 21.39, "O": 62.48, "Ti": 12.38}, "method": "One cell of this glass, which learned potentials quenched from the melt and DFT then relaxed. One cell's values scatter about the glass's. Springs kept the hot anions from pairing. So fast a quench leaves more disorder than a real glass has, and the composition may really crystallise or unmix. VASP then calculated the cells in r²SCAN+rVV10 at one k-point, without spin. A cell counts as relaxed if no force is over 0.15 eV/Å. A learned potential proposes how the ions follow a strain or a field, and directions in which it slides are pinned. That can leave one cell's modulus a fifth too high. The moduli are Voigt's averages, an upper bound. Neighbours are counted within 1.32 times the cation's usual distance to its three nearest anions, and their means are over the cations. The mean bond length averages each kind of bond's median. The formation energy is from the elements' crystals and molecules, whose runs had their own cutoff and k-meshes, with no correction. The electrons' responses are plain r²SCAN's. The spectrum is of independent electrons on a finer mesh, with the empty bands raised by HSE06's shift. Tauc's line is fitted where α is 30,000 to 200,000 per cm, and no gap is given where it ends well below the cells' lowest transitions. The index is at 633 nm, from ε∞ in a finite field, with that spectrum's dispersion.", "check_against_measurements": {"summary": "Against measurements on dense films and bulk glasses of oxides and oxynitrides, this method's mean error, and its root-mean-square error in a change, were: density 1% low and 5% (45 cases); Young's modulus 18% low and 21% (29 cases); index 1% high and 3% (34 cases); dielectric constant κ 3% low and 37% (76 cases); Tauc gap 13% low and 23% (31 cases, and 1 with no value). Over amorphous materials of all sorts, they were 1% high and 2% for 50 bond lengths, and 1% high and 13% for 53 coordination numbers. No formation energy or thermal conductivity was compared.", "properties": {"density": {"bar": "met", "least_change_taken_as_resolved": "12%"}, "Young's modulus": {"bar": "missed, with an error in a change of 21% (23% among films), against a bar of 11% and 64% for predicting no change", "least_change_taken_as_resolved": "26%"}, "refractive index": {"bar": "missed, with an error in a change of 4.1% among films, against a bar of 3.5% and 19% for predicting no change", "least_change_taken_as_resolved": "7%"}, "dielectric constant κ": {"bar": "missed, with an error in a change of 37% (45% among films), against a bar of 15% and 90% for predicting no change", "least_change_taken_as_resolved": "57%"}, "Tauc gap": {"bar": "missed, with an error in a change of 23%, against a bar of 9% and 39% for predicting no change", "least_change_taken_as_resolved": "26%"}, "mean bond length": {"bar": "missed, with an error in a change of 2.7% among films, against a bar of 2% and 22% for predicting no change", "least_change_taken_as_resolved": "4%"}, "mean coordination number": {"bar": "missed, with an error in a change of 13% (15% among films), against a bar of 10% and 69% for predicting no change", "least_change_taken_as_resolved": "17%"}}}, "known_limit": "In the comparison with measurements, five of nine films with much La or Zr had a calculated κ of 1.6 to 1.8 times the measured one, though two of LaLuO₃ had a third too little. So a rise in κ that comes from adding either may not be real.", "atoms_in_the_cell": {"Al": 4, "La": 22, "O": 65, "Ti": 13}, "density_g_per_cm3": 5.357, "youngs_modulus_gpa": 95.769, "mean_coordination": 6.282, "mean_bond_length_angstrom": 2.302, "formation_energy_ev_per_atom": -3.605, "bulk_modulus_gpa": 98.374, "shear_modulus_gpa": 35.795, "failures": [], "structure_from_the_learned_potential": {"cubic_cell_side_angstrom": 11.462, "positions_angstrom": {"Al": [[10.923, 7.345, 7.207], [2.815, 7.215, 4.041], [0.046, 0.929, 9.648], [4.106, 7.922, 9.805]], "La": [[2.421, 8.645, 1.177], [5.082, 10.757, 7.236], [9.518, 4.377, 6.597], [3.492, 4.942, 10.747], [5.995, 6.838, 1.962], [6.075, 0.113, 1.641], [9.52, 8.625, 0.249], [10.479, 3.81, 10.308], [5.017, 7.246, 6.657], [8.516, 9.532, 6.882], [1.687, 10.374, 4.928], [9.112, 4.449, 2.374], [2.232, 1.646, 1.842], [7.975, 1.396, 4.977], [7.814, 6.434, 9.254], [5.945, 3.416, 7.919], [10.678, 7.411, 4.141], [9.912, 0.686, 1.943], [8.287, 0.578, 9.473], [2.54, 1.722, 7.809], [1.909, 5.307, 7.561], [1.08, 9.648, 8.477]], "O": [[6.951, 2.426, 9.913], [3.572, 3.768, 8.496], [11.027, 5.778, 2.672], [3.026, 5.999, 5.446], [6.965, 2.505, 1.247], [2.271, 3.764, 0.852], [9.976, 9.734, 2.209], [9.238, 7.317, 7.577], [4.247, 0.676, 9.213], [0.583, 7.296, 8.559], [11.41, 8.83, 6.374], [0.879, 0.875, 6.206], [0.404, 8.612, 10.949], [1.389, 8.242, 3.582], [3.008, 9.311, 9.896], [4.017, 7.758, 2.783], [8.735, 5.644, 4.668], [5.893, 6.636, 4.519], [8.995, 4.622, 8.753], [4.445, 1.884, 1.613], [9.699, 11.431, 5.867], [4.986, 11.109, 4.805], [6.254, 9.274, 2.789], [8.159, 9.427, 9.408], [6.332, 9.045, 6.35], [7.274, 3.498, 5.772], [1.288, 3.434, 3.402], [7.208, 0.085, 7.526], [6.635, 5.622, 6.978], [8.274, 4.645, 0.031], [1.017, 5.052, 9.78], [8.815, 8.849, 4.653], [2.659, 10.567, 7.059], [10.638, 2.585, 5.526], [5.59, 8.552, 9.091], [11.078, 3.734, 1.129], [5.967, 4.874, 9.852], [7.101, 7.823, 11.325], [10.615, 11.311, 8.519], [3.438, 10.291, 2.88], [3.499, 6.721, 8.684], [4.211, 3.49, 3.936], [4.113, 7.257, 11.427], [0.358, 0.832, 3.421], [2.595, 11.165, 0.56], [6.752, 4.58, 3.145], [2.731, 1.21, 4.295], [5.321, 4.497, 0.928], [9.118, 2.061, 7.59], [1.944, 3.454, 5.875], [8.015, 11.262, 3.065], [1.403, 6.347, 0.569], [4.692, 1.766, 6.455], [3.569, 8.615, 5.131], [5.144, 10.361, 11.178], [2.348, 5.688, 3.079], [7.772, 10.638, 0.168], [6.037, 1.765, 3.645], [0.26, 2.358, 8.632], [10.397, 1.251, 10.947], [9.161, 2.348, 3.208], [1.644, 0.245, 9.655], [11.338, 5.973, 6.202], [10.154, 6.48, 10.686], [8.391, 7.657, 2.197]], "Ti": [[8.251, 9.343, 3.077], [6.985, 5.247, 4.942], [6.763, 3.759, 11.176], [2.696, 4.372, 4.386], [0.753, 2.119, 4.739], [1.0, 4.874, 1.78], [6.675, 9.351, 10.522], [4.652, 9.438, 3.817], [5.596, 3.209, 2.33], [0.418, 6.781, 10.429], [3.47, 11.038, 10.449], [4.486, 1.499, 4.684], [10.524, 1.11, 6.954]]}}, "structure_relaxed_by_dft": {"cubic_cell_side_angstrom": 11.437, "positions_angstrom": {"Al": [[10.923, 7.334, 7.176], [2.8, 7.199, 4.036], [0.045, 0.934, 9.634], [4.108, 7.917, 9.766]], "La": [[2.417, 8.624, 1.176], [5.066, 10.726, 7.223], [9.488, 4.377, 6.596], [3.479, 4.945, 10.724], [5.995, 6.812, 1.951], [6.046, 0.103, 1.658], [9.495, 8.597, 0.256], [10.449, 3.811, 10.293], [5.014, 7.223, 6.629], [8.513, 9.502, 6.885], [1.674, 10.343, 4.903], [9.091, 4.432, 2.361], [2.216, 1.637, 1.837], [7.958, 1.377, 4.991], [7.791, 6.429, 9.246], [5.965, 3.402, 7.914], [10.64, 7.38, 4.116], [9.876, 0.691, 1.94], [8.283, 0.575, 9.471], [2.544, 1.725, 7.797], [1.915, 5.295, 7.542], [1.073, 9.645, 8.457]], "O": [[6.948, 2.422, 9.897], [3.567, 3.761, 8.486], [10.991, 5.803, 2.594], [3.033, 5.978, 5.425], [6.964, 2.5, 1.249], [2.261, 3.742, 0.839], [9.958, 9.703, 2.217], [9.238, 7.286, 7.547], [4.245, 0.673, 9.192], [0.598, 7.298, 8.533], [11.391, 8.829, 6.354], [0.874, 0.869, 6.197], [0.388, 8.6, 10.943], [1.377, 8.233, 3.565], [3.012, 9.304, 9.853], [4.011, 7.729, 2.788], [8.733, 5.625, 4.644], [5.889, 6.627, 4.502], [8.938, 4.589, 8.748], [4.436, 1.853, 1.62], [9.683, 11.404, 5.88], [4.971, 11.089, 4.784], [6.246, 9.251, 2.782], [8.18, 9.377, 9.408], [6.324, 9.026, 6.316], [7.255, 3.499, 5.744], [1.265, 3.446, 3.388], [7.192, 0.054, 7.534], [6.635, 5.618, 6.972], [8.235, 4.669, 0.051], [0.992, 5.034, 9.74], [8.803, 8.816, 4.653], [2.649, 10.543, 7.043], [10.627, 2.601, 5.534], [5.6, 8.536, 9.056], [11.047, 3.7, 1.127], [5.956, 4.876, 9.835], [7.083, 7.802, 11.313], [10.588, 11.288, 8.511], [3.435, 10.268, 2.87], [3.496, 6.732, 8.635], [4.193, 3.491, 3.895], [4.103, 7.251, 11.387], [0.35, 0.829, 3.409], [2.571, 11.121, 0.569], [6.731, 4.594, 3.12], [2.718, 1.222, 4.288], [5.291, 4.471, 0.92], [9.062, 2.061, 7.565], [1.946, 3.444, 5.862], [7.99, 11.225, 3.083], [1.419, 6.317, 0.547], [4.701, 1.769, 6.445], [3.547, 8.59, 5.125], [5.131, 10.323, 11.161], [2.314, 5.688, 3.072], [7.757, 10.637, 0.161], [6.03, 1.769, 3.643], [0.237, 2.354, 8.6], [10.356, 1.263, 10.922], [9.142, 2.34, 3.232], [1.645, 0.262, 9.649], [11.331, 5.952, 6.183], [10.129, 6.47, 10.648], [8.38, 7.613, 2.21]], "Ti": [[8.235, 9.314, 3.081], [6.983, 5.238, 4.92], [6.745, 3.755, 11.159], [2.678, 4.359, 4.369], [0.758, 2.11, 4.732], [0.999, 4.858, 1.776], [6.668, 9.334, 10.504], [4.643, 9.401, 3.812], [5.584, 3.196, 2.326], [0.421, 6.772, 10.395], [3.458, 11.02, 10.432], [4.479, 1.492, 4.676], [10.503, 1.13, 6.95]]}}, "run_times": ["melt and quench on the learned potential PET-MAD-S 1.6 (with VASP's single points, to correct its pressure), 6 runs (96 to 104 atoms): 8,470 to 15,802 s each on 4 vCPUs (AMD EPYC).", "r²SCAN+rVV10 relaxation in VASP, 6 runs (96 to 104 atoms): 485 to 1,118 s each on 16 vCPUs (AMD EPYC, Intel Xeon).", "r²SCAN response to a field in VASP, 4 runs (96 to 101 atoms): 2,272 to 3,753 s each on 16 vCPUs (AMD EPYC).", "r²SCAN+rVV10 force constants in VASP, 4 runs (96 to 101 atoms): 808 to 1,814 s each on 16 vCPUs (AMD EPYC, Intel Xeon).", "r²SCAN+rVV10 elastic constants in VASP, 6 runs (96 to 104 atoms): 1,541 to 2,948 s each on 16 vCPUs (AMD EPYC, Intel Xeon).", "HSE06 levels in VASP, 4 runs (96 to 101 atoms): 325 to 611 s each on 16 vCPUs (AMD EPYC, Intel Xeon).", "r²SCAN optical spectrum in VASP, 4 runs (96 to 101 atoms): 947 to 1,651 s each on 16 vCPUs (AMD EPYC, Intel Xeon)."]}